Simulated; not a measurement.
{"formula": "Li2SmGdF8", "space_group": "I-4", "property": "relaxed structure and formation energy", "method": {"name": "r²SCAN", "program": "our DFT code", "known_error": "On compounds of trivalent lanthanides with 4f in the core in our tests, it missed measured volumes by 1.5% and five formation enthalpies by 0.1 eV per atom on average. Its competing phases and elements may have used any of our builds. Put on one zero, their energies agreed within 0.13 meV per atom in nine of ten, but about one magnetic run in fifty ended in another state."}, "notes": ["A learned potential took the relaxation's first steps, and DFT finished it. No distortion of lower symmetry was looked for, except any that an order of spins or orbitals brings, so the crystal may be unstable against one.", "The hull is built from a list of measured and predicted phases of these elements, in the same method. Most of those were relaxed by a learned potential and then loosely by DFT, which in a few left the potential's cell as it was.", "A label such as Li1 counts that element's sites, in the structure's order.", "Our list of phases has no other structure of this formula, so none was compared.", "Sm is calculated as trivalent, with its 4f electrons held in the core, so their moment and levels are left out. Its PAW file is pslibrary's, regenerated with an added f projector that was set by agreement with VASP.", "Holding 4f in the core leaves false steps in formation energy from one lanthanide to the next. The energy above the hull mostly cancels these steps. A frozen 4f shell overstates the lanthanides' contraction. In our r²SCAN tests against measured cells, insulators' volumes were typically 2% too large with Pr or Nd and 1 to 2% too small with Dy to Tm, against 0.5% too large with Y, La or Lu. Sm's empty 4f level may really lie below the conduction band, and narrow the gap.", "The gap in r²SCAN is usually too narrow, unless a real 4f level lies inside it.", "r²SCAN can choose the wrong magnetic order, or give one to a crystal that really has none."], "caution": "Some of these results are doubtful; see the notes after them.", "values": {"formation_energy_eV_per_atom": -4.016, "energy_above_hull_meV_per_atom": 9, "band_gap_eV": 6.59, "gap_is_direct": false, "least_direct_gap_eV": 6.94, "density_g_per_cm3": 5.25, "volume_Å3_per_atom": 12.47, "magnetic_order_without_the_4f_moments_of_Sm": "ferromagnetic", "kind_of_order_is_decided_in_this_method": false, "net_moment_without_the_4f_moments_of_Sm_μB_per_formula_unit": 7.0, "dimensions_of_bonding": 3, "is_polar": false, "nearest_neighbours_Å": {"Li–F": 1.89, "Gd–F": 2.29, "Sm–F": 2.31}, "neighbours": {"Li1": "4 F at 1.89 Å [LiF₄ tetrahedron, angles 103 to 124°]", "Li2": "4 F at 1.89 Å [LiF₄ tetrahedron, angles 102 to 125°]", "Sm": "8 F (4 at 2.31 and 4 at 2.36 Å) [SmF₈ triangular dodecahedron]", "Gd": "8 F (4 at 2.29 and 4 at 2.34 Å) [GdF₈ triangular dodecahedron]", "F1": "1 Li at 1.89 Å, 1 Sm at 2.31 Å and 1 Gd at 2.34 Å", "F2": "1 Li at 1.89 Å, 1 Gd at 2.29 Å and 1 Sm at 2.36 Å"}, "shortest_distances_of_other_pairs_Å": {"Li–Sm": 3.69, "Li–Gd": 3.69, "Li–Li": 3.79, "Sm–Gd": 3.79}, "lowest_mixture_of_other_formulas": [{"formula": "GdF3", "space_group": "Pnma", "share_of_atoms": 0.333, "formation_energy_eV_per_atom": -4.412, "structure_is_by_analogy": true}, {"formula": "LiF", "space_group": "Fm-3m", "share_of_atoms": 0.333, "formation_energy_eV_per_atom": -3.171, "structure_is_from": "the Materials Project"}, {"formula": "SmF3", "space_group": "Pnma", "share_of_atoms": 0.333, "formation_energy_eV_per_atom": -4.491, "structure_is_from": "the Materials Project"}], "energy_above_that_mixture_meV_per_atom": 9}, "structure": {"cell": {"a": 5.216, "c": 11.006}, "sites": [["Li", "2a", 0, 0, 0], ["Li", "2c", 0, 0.5, 0.25], ["Sm", "2b", 0, 0, 0.5], ["Gd", "2d", 0, 0.5, 0.75], ["F", "8g", 0.1578, 0.278, 0.9192], ["F", "8g", 0.1605, 0.7782, 0.3298]], "relaxed_in": "r²SCAN", "before_relaxation": {"source": "a calculated one from the Alexandria database", "space_group": "I-4", "cell": {"a": 5.298, "c": 11.093}, "sites": [["Li", "2a", 0, 0, 0], ["Li", "2c", 0, 0.5, 0.25], ["Sm", "2b", 0, 0, 0.5], ["Gd", "2d", 0, 0.5, 0.75], ["F", "8g", 0.1618, 0.2794, 0.9183], ["F", "8g", 0.1647, 0.78, 0.3304]]}}, "notes_on_the_results": {"notes": ["Through its 4 F, each Li shares corners with 4 Sm and 4 Gd. Through its 8 F, Sm shares edges with 4 Gd, and corners with 8 Li. Through its 8 F, Gd shares edges with 4 Sm, and corners with 8 Li.", "The formation energy is relative to bcc Li, rhombohedral Sm, ferromagnetic hcp Gd and F₂ molecules.", "The magnetic order is undecided, since the lowest states are too close to rank with confidence.", "The band gap runs from the top of the valence bands at a point near k = (0.22, 0.3, 1) in the majority spin to the bottom of the conduction bands at a point near k = (0.26, 0.31, 0.09) in the other. The least direct gap within one spin lies at the zone-boundary point k = (0, 0, 1). Here k is in the reciprocal axes of the conventional cell."]}, "run_times": {"relaxation_and_ground_state": ["The learned potential PET-OMat, first guess at the structure, which DFT may not use (12 atoms): 7 s on 4 vCPUs (Intel Xeon).", "Our DFT code, r²SCAN single point, 9 runs (spin-polarised): from 13 s (12 atoms, 64 k-points, light settings) to 59 s (12 atoms, 256 k-points) on 4 vCPUs (Intel Xeon), summing to 4.1 min.", "Our DFT code, r²SCAN single point, 2 runs (24 atoms, spin-polarised): 14 s (36 k-points, light settings) and 14 s (128 k-points) on 16 vCPUs.", "Our DFT code, r²SCAN relaxation (12 atoms, 75 k-points, spin-polarised, 5 steps): 16 s on 16 vCPUs (Intel Xeon).", "Our DFT code, r²SCAN single point with band energies, 2 runs (12 atoms, 256 k-points, spin-polarised): 20 s (bands at 28 k-points) and 21 s (bands at 82 k-points) on 16 vCPUs (Intel Xeon).", "Together these used 39 vCPU-minutes."]}}